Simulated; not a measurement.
{"property": "formation energy and charge levels of a defect in a 2D semiconductor or insulator", "host": "monolayer InSe (GaSe type)", "formula": "InSe", "defect": "Ru on a site of In", "symbol": "Ru_In", "series": ["Atoms on a site of In, in monolayer InSe, with what is put in changing", "Monolayers with Ru on the site of a cation, with the host changing"], "method": "Plane-wave PAW DFT in our DFT code, on a free-standing monolayer that repeats only in its plane, with no symmetry and no vibrations. r²SCAN+rVV10 made 88 rough relaxations in a cell of 36 sites at one k-point, from different sites, remade bonds, random moves and net spins, and from the lowest neutral shapes among 120 relaxations in a learned potential. The search had no starts from the learned potential PET-MAD. In 3,051 other cases its starts gave a neutral form over 0.1 eV (4% of a typical gap) below the other first starts' in 1.0%, and such a form of another defect in 2.4%. That test covered only neutral states. r²SCAN+rVV10 relaxed the lowest few at each charge in the main cell of 144 sites at Γ, and HSE06, which has no dispersion here, relaxed the lowest few of those, and each charge's shape at the next. r²SCAN+rVV10 also tried HSE06's lowest. rev-vdW-DF2 relaxed only r²SCAN+rVV10's lowest, or failing that HSE06's. Each of these three functionals has its own lattice, which is held. Forces were brought under 0.025 eV/Å. The charges from −2 to +2 were tried. The screened hybrid is a single point on HSE06's structure. It is r²SCAN with a share of exact exchange that follows the sheet's calculated screening, from 14% at short range to 100% at long range. Spin–orbit coupling is only in the values that name it, which are single points with any moment along the normal. Each listed charge's lowest state in the main cell was tested by our DFT code's search for lower electronic states. A charged cell is corrected to a lone defect by our own form of the dielectric-slab correction (after Komsa and others, Phys. Rev. X 4, 031044), with r²SCAN+rVV10's static polarisabilities and the far atoms' potentials.", "lab_check_and_known_error": "This kind missed its lab check for levels, sites and ionisation energies, and passed it for the type of doping. The levels were measured by tunnelling in Mo and W dichalcogenides on substrates, while these sheets are free, and are themselves uncertain by 0.1 to 0.35 eV. With spin–orbit shifts added, HSE06's one-electron levels missed 21 measured depths by 0.30 eV on average (14% of the gap, against a mark of 10%), mostly by being shallower, and ordered 87% of clearly different pairs rightly. Its charge transition levels missed 12 by 0.29 eV (15%), the screened hybrid's by 0.27 (14%), and both ordered only 55% rightly. HSE06 had the measured type of doping in 24 of 26 cases, and the site, shape or spin in 10 of 14, some of them measured on thicker crystals, and two hosts' ionisation energies missed by 3% on average. Before doubtful measurements were set aside those were 25 of 29, 10 of 15 and, for three hosts, 6%. No formation energy was checked against a measurement. In r²SCAN+rVV10, and mostly in Mo and W dichalcogenides, a cell about twice as large moved formation energies and levels by 0.02 eV on average (under 1% of the mean energy or gap), though a shallow carrier's can move by 0.2. In that functional VASP repeated 49 formation energies to 0.02 eV on average (0.7% of their mean size), and 99 levels to under 0.01 eV (0.3% of the gap). In 59 cases from across this kind, a search with three times the starts found an HSE06 state that was over 0.1 eV lower (4% of a typical gap) at 10 of 195 charges, by up to 0.85 eV, though at none in a Mo or W dichalcogenide.", "definitions": "A defect counts as named while its guests stay near their sites and no other atom leaves its own by most of a bond. Other defects of the same atoms, such as swaps, weren't searched in full. Charge transition levels are thermodynamic, between the lowest shapes and spins found at each charge, and include the weakly screened energy of charging a sheet in vacuum. Of the band gaps, only the screened hybrid's and G₀W₀'s have that energy too, so a level just beyond another method's edge (a negative depth) can be inside a free sheet's gap. The screened hybrid's depths can be a few tenths of an eV too large, as its gap is mostly wider than G₀W₀'s and lacks spin–orbit coupling. A substrate or a dielectric would narrow the gap, and make donors and acceptors shallower. A carrier spreads over the cell if its mean weight on the outer half of the atoms is over 60% of that on all. A charge that is only such a carrier isn't counted, and a method that doesn't hold a charge has no value for its levels. A defect that is positive at mid-gap acts as a donor, and one that is negative as an acceptor, while a neutral one may still be a deep trap. There two charges are given where a level lies within 0.1 eV, and a neutral defect's spread carrier counts as given up. The screening length is 2π times the in-plane polarisability. One-electron levels are Kohn–Sham eigenvalues above that method's valence band, aligned by the far atoms with no charge correction. They're among the ten bands on either side of the last filled one, less those that spread over the cell. Without spin or spin–orbit coupling each holds two electrons. HSE06's solid reservoirs have r²SCAN+rVV10's cells, which are scaled to its own minimum unless they hold layers, chains or molecules. In a limit that is rich in one of the host's elements, the monolayer sets the other's, and no further compound is considered. A method in which the monolayer is unstable against its elements has no such limits. Heights count from the bent sheet, and nearest atoms are in Å from the defect's middle, with z along the normal. Moments are Hirshfeld's. A small v is a vacancy.", "notes": ["HSE06 suits metals poorly, so its formation energies that rest on metallic Ru are less sure, though the levels don't rest on that. In HSE06, r²SCAN+rVV10 and rev-vdW-DF2 that metal has a cohesion of about 5.3, 6.7 and 7.2 eV an atom.", "In r²SCAN+rVV10 the level to the charge +2 lies well inside the valence band, and isn't listed.", "At the charge -2, HSE06 didn't hold a further electron at the defect."], "host_values": {"lattice_constants_Å": {"HSE06": [4.039], "r²SCAN+rVV10": [4.007], "rev-vdW-DF2": [4.049]}, "bonds_in_HSE06_Å": {"In–Se": [2.65], "In–In": [2.8]}, "band_gap_eV": {"HSE06": 2.27, "screened hybrid": 3.18, "r²SCAN+rVV10": 2.07, "rev-vdW-DF2": 1.46, "r²SCAN+rVV10 with spin–orbit coupling": 2.05, "G₀W₀ from r²SCAN, on HSE06's structure": 3.02}, "valence_band_from_the_vacuum_eV": {"HSE06": -6.43, "screened hybrid": -6.95, "r²SCAN+rVV10": -6.27, "rev-vdW-DF2": -6.16, "r²SCAN+rVV10 with spin–orbit coupling": -6.24}, "static_screening_length_in_r²SCAN+rVV10_Å": 40.1, "carriers_trapped_by_the_perfect_sheet": {"about": "In the same cells and methods, the sheet with no defect was searched for a pair of holes or of electrons that traps itself, from joined atoms and broken bonds, and in HSE06 for a single carrier, from a few distortions. A positive depth means that they are lower trapped than in the band, and a negative one that the state is metastable. No barrier to trapping was calculated, and none of this was checked against a measurement.", "states": [{"carriers": "a hole", "structure_in_HSE06": "No bond is made or broken. The largest moment is 0.09 μB, on Se.", "transition": "(+1/0)", "above_the_valence_band_eV": {"HSE06": -0.24, "screened hybrid": 0.2}}, {"carriers": "two holes", "structure_in_HSE06": "One In lies 1.09 Å outwards from a site of In, with 3 Se at 2.52 Å. One In lies 1.09 Å outwards from a site of In, with 3 Se at 2.52 Å. Those two sites are 2.80 Å apart, one above the other.", "transition": "(+2/0)", "above_the_valence_band_eV": {"HSE06": -0.41, "screened hybrid": -0.05, "r²SCAN+rVV10": -0.74}}]}, "formation_energy_eV_per_formula_unit": {"HSE06": -1.29, "r²SCAN+rVV10": -1.2, "rev-vdW-DF2": -0.89}}, "formation_energy_when_neutral_eV": {"from hcp Ru and solid In (I4/mmm)": {"HSE06": 2.61, "r²SCAN+rVV10": 3.08, "rev-vdW-DF2": 2.93}, "on the two limits": "They are lower bounds, since a guest's own compounds with the host's elements may form first, which can raise them by several eV.", "In-rich, with Ru from hcp Ru": {"HSE06": 2.61, "r²SCAN+rVV10": 3.08, "rev-vdW-DF2": 2.93}, "Se-rich, with Ru from hcp Ru": {"HSE06": 1.32, "r²SCAN+rVV10": 1.88, "rev-vdW-DF2": 2.04}}, "charge_with_the_Fermi_level_at_mid_gap": {"HSE06": "0", "screened hybrid": "0", "r²SCAN+rVV10": "0", "rev-vdW-DF2": "0"}, "charges_stable_within_the_gap": {"HSE06": [1, 0, -1], "screened hybrid": [1, 0, -1]}, "charge_transition_levels": [{"transition": "(+1/0)", "from_the_vacuum_eV": {"HSE06": -5.89, "screened hybrid": -6.0, "r²SCAN+rVV10": -5.79, "rev-vdW-DF2": -5.68, "r²SCAN+rVV10 with spin–orbit coupling": -5.79}, "above_the_valence_band_eV": {"HSE06": 0.55, "screened hybrid": 0.94, "r²SCAN+rVV10": 0.48, "rev-vdW-DF2": 0.48, "r²SCAN+rVV10 with spin–orbit coupling": 0.45}, "below_the_conduction_band_eV": {"HSE06": 1.72, "screened hybrid": 2.24, "r²SCAN+rVV10": 1.59, "rev-vdW-DF2": 0.99, "r²SCAN+rVV10 with spin–orbit coupling": 1.59}}, {"transition": "(0/-1)", "from_the_vacuum_eV": {"HSE06": -4.76, "screened hybrid": -4.83, "r²SCAN+rVV10": -4.65, "rev-vdW-DF2": -4.63, "r²SCAN+rVV10 with spin–orbit coupling": -4.65}, "above_the_valence_band_eV": {"HSE06": 1.68, "screened hybrid": 2.11, "r²SCAN+rVV10": 1.62, "rev-vdW-DF2": 1.53, "r²SCAN+rVV10 with spin–orbit coupling": 1.59}, "below_the_conduction_band_eV": {"HSE06": 0.59, "screened hybrid": 1.06, "r²SCAN+rVV10": 0.46, "rev-vdW-DF2": -0.06, "r²SCAN+rVV10 with spin–orbit coupling": 0.46}}], "agreement_of_the_methods": "HSE06, r²SCAN+rVV10 and rev-vdW-DF2 agree on the sign of the formation energy from the elements, and span 0.47 eV, or 15% of the largest. HSE06, screened hybrid, r²SCAN+rVV10 and rev-vdW-DF2 agree on its charge at mid-gap. From the vacuum, the 4 functionals' (+1/0) levels span 0.32 eV, or 14% of HSE06's gap. From the vacuum, the 4 functionals' (0/-1) levels span 0.20 eV, or 9% of HSE06's gap.", "states": [{"charge": 1, "method": "HSE06", "net_spin_μB": 0, "structure": "One Ru lies 0.16 Å outwards from a site of In, with 3 Se at 2.34 Å and 1 In at 2.72 Å.", "Bader_charges_e": ["Ru +0.24"], "one_electron_levels_in_the_gap_eV": {"HSE06": ["1.44 (×2): empty, 45% on Ru, 39% on Se, 15% on In", "1.82: empty, 44% on Se, 28% on In, 28% on Ru"], "r²SCAN+rVV10 with spin–orbit coupling": ["0.96 (×4): empty", "1.47 (×2): empty"]}, "charge_correction_eV": 0.68, "nearest_atoms": ["Ru 0.00 0.00 1.52", "Se 0.00 2.14 2.45", "Se 1.86 -1.07 2.45", "Se -1.86 -1.07 2.45", "In 0.00 0.00 -1.20", "In -2.10 3.50 1.31", "In 1.98 -3.57 1.31", "In 2.10 3.50 1.31", "In -4.08 0.07 1.31", "In -1.98 -3.57 1.31", "In 4.08 0.07 1.31"], "next_states_found": [{"higher_by_eV": {"HSE06": 0.3}, "net_spin_μB": 2, "structure": "One Ru lies 0.32 Å outwards and 0.19 Å sideways from a site of In, with 3 Se at 2.34 (×2) and 2.39 Å and 1 In at 2.70 Å."}, {"higher_by_eV": {"HSE06": 0.33}, "net_spin_μB": 4, "structure": "One Ru lies 0.36 Å outwards from a site of In, with 3 Se at 2.40 Å and 1 In at 2.77 Å."}]}, {"charge": 0, "method": "HSE06", "net_spin_μB": 1, "structure": "One Ru lies 0.25 Å outwards and 0.16 Å sideways from a site of In, with 3 Se at 2.38 and 2.40 (×2) Å and 1 In at 2.66 Å.", "largest_moments_μB": ["Ru 0.76", "Se 0.05"], "Bader_charges_e": ["Ru +0.23"], "one_electron_levels_in_the_gap_eV": {"HSE06": ["0.08 (×2): up, filled, 58% on Se, 30% on In, 12% on Ru", "0.33: up, filled, 50% on Se, 37% on Ru, 13% on In", "1.88: up, empty, 46% on Ru, 38% on Se, 17% on In", "2.17: up, empty, 47% on Se, 33% on In, 21% on Ru", "0.14: down, filled, 51% on Se, 26% on In, 23% on Ru", "0.17: down, filled, 47% on Se, 28% on Ru, 24% on In", "2.10: down, empty, 45% on Ru, 34% on Se, 20% on In", "2.22: down, empty, 48% on Ru, 31% on Se, 21% on In"], "r²SCAN+rVV10 with spin–orbit coupling": ["0.23: filled", "0.26: filled", "0.36: filled", "0.43: filled", "0.62: filled", "1.41: empty", "1.58: empty", "1.67: empty", "1.82: empty", "1.92: empty"]}, "nearest_atoms": ["Ru 0.00 0.00 1.67", "Se 0.00 2.24 2.49", "In 0.00 0.15 -0.98", "Se 2.07 -0.89 2.51", "Se -2.07 -0.89 2.52", "In -2.02 -3.32 1.39", "In 2.03 -3.32 1.39", "In -2.05 3.58 1.39", "In 2.06 3.58 1.39"], "next_states_found": [{"higher_by_eV": {"HSE06": 0.11}, "net_spin_μB": 3, "structure": "One Ru lies 0.30 Å outwards from a site of In, with 3 Se at 2.41 and 2.48 (×2) Å and 1 In at 2.70 Å."}]}, {"charge": -1, "method": "HSE06", "net_spin_μB": 2, "structure": "One Ru lies 0.29 Å outwards from a site of In, with 3 Se at 2.47 Å and 1 In at 2.62 Å.", "largest_moments_μB": ["Ru 1.61", "Se 0.07", "Se 0.07", "Se 0.07"], "Bader_charges_e": ["Ru +0.19"], "one_electron_levels_in_the_gap_eV": {"HSE06": ["0.03 (×3): up, filled, 63% on Se, 34% on In", "0.33 (×2): up, filled, 47% on Se, 28% on Ru, 25% on In", "0.84 (×2): up, filled, 46% on Se, 42% on Ru, 12% on In", "0.03: down, filled, 64% on Se, 34% on In", "0.07 (×2): down, filled, 63% on Se, 34% on In", "0.69 (×2): down, filled, 55% on Ru, 29% on Se, 16% on In"], "r²SCAN+rVV10 with spin–orbit coupling": ["0.01 (×2): filled", "0.07 (×4): filled", "0.57: filled", "0.62: filled", "1.01 (×2): filled", "1.16 (×2): filled", "1.99: empty"]}, "charge_correction_eV": 0.68, "nearest_atoms": ["Ru 0.00 0.00 1.79", "In 0.00 0.00 -0.84", "Se 2.02 -1.16 2.60", "Se -2.02 -1.16 2.60", "Se 0.00 2.34 2.61", "In -2.02 3.50 1.44", "In 2.02 3.50 1.44", "In -2.02 -3.50 1.43", "In 2.02 -3.50 1.43", "In -4.04 0.00 1.43", "In 4.04 0.00 1.43"], "next_states_found": [{"higher_by_eV": {"HSE06": 0.2}, "net_spin_μB": 4, "structure": "One Ru lies 0.24 Å outwards and 0.05 Å sideways from a site of In, with 3 Se at 2.52 and 2.56 (×2) Å and 1 In at 2.75 Å."}, {"higher_by_eV": {"HSE06": 0.35}, "net_spin_μB": 0, "structure": "One Ru lies 0.35 Å outwards and 0.34 Å sideways from a site of In, with 3 Se at 2.40 (×2) and 2.46 Å and 1 In at 2.59 Å."}]}], "lowest_neutral_shapes_of_the_search": [{"method": "r²SCAN+rVV10, roughly, in the small cell", "above_the_lowest_eV": 0.0, "net_spin_μB": 1, "structure": "One Ru lies 0.26 Å outwards and 0.08 Å sideways from a site of In, with 3 Se at 2.37 (×2) and 2.42 Å and 1 In at 2.65 Å."}, {"method": "r²SCAN+rVV10, roughly, in the small cell", "above_the_lowest_eV": 0.68, "net_spin_μB": 5, "structure": "One Ru lies 0.23 Å outwards and 0.05 Å sideways from a site of In, with 3 Se at 2.49 Å and 1 In at 2.78 Å."}], "run_times": ["r²SCAN+rVV10 single point in our DFT code (36 atoms): 12 s on 4 vCPUs (AMD EPYC).", "r²SCAN+rVV10 rough relaxations of the search, up to eight in turn, in our DFT code, 21 runs (36 atoms): 72 to 1,684 s each on 4 vCPUs (AMD EPYC 9755).", "relaxations with a learned potential, and not DFT (36 atoms): 2 s on one shared H100.", "r²SCAN+rVV10 single point in our DFT code, 5 runs (144 atoms): 79 to 482 s each on 16 vCPUs (AMD EPYC, AMD EPYC 9755).", "r²SCAN+rVV10 relaxation in our DFT code, 12 runs (144 atoms): 285 to 1,091 s each on 16 vCPUs (AMD EPYC 9755, Intel Xeon 6975P-C).", "HSE06 single point in our DFT code (144 atoms): 15 s on one H200.", "HSE06 relaxation in our DFT code, 14 runs (144 atoms): 18 to 40 s each on one H100.", "r²SCAN+rVV10 relaxation in our DFT code, in which at least one calculation stopped for want of memory, 2 runs (144 atoms): 648 to 790 s each on 16 vCPUs (AMD EPYC 9755).", "r²SCAN+rVV10 relaxation in our DFT code, 2 runs (144 atoms): 24 to 31 s each on one H100.", "HSE06 search for a lower electronic state in our DFT code, 3 runs (144 atoms): 76 to 85 s each on one H100.", "r²SCAN+rVV10 search for a lower electronic state in our DFT code, in which at least one calculation stopped for want of memory, 2 runs (144 atoms): 579 to 892 s each on 16 vCPUs (AMD EPYC 9755).", "r²SCAN+rVV10 search for a lower electronic state in our DFT code, 2 runs (144 atoms): 29 to 107 s each on one H100.", "screened hybrid single point in our DFT code (144 atoms): 53 s on one H200.", "screened hybrid single point with a search for a lower electronic state in our DFT code, 3 runs (144 atoms): 92 to 284 s each on one H100.", "rev-vdW-DF2 single point in our DFT code (144 atoms): 48 s on 16 vCPUs (AMD EPYC).", "rev-vdW-DF2 relaxation with a search for a lower electronic state in our DFT code, 3 runs (144 atoms): 332 to 894 s each on 16 vCPUs (AMD EPYC 9755).", "r²SCAN+rVV10 spin–orbit single point in our DFT code (144 atoms): 18 s on one H200.", "r²SCAN+rVV10 spin–orbit single point with a search for a lower electronic state in our DFT code, 3 runs (144 atoms): 28 to 92 s each on one H100.", "r²SCAN+rVV10 search for a lower electronic state in our DFT code, 2 runs (144 atoms): 976 to 1,471 s each on 16 vCPUs (AMD EPYC 9755)."]}